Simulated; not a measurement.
{"formula": "K5AsS4Br2", "space_group": "Amm2", "property": "spin–orbit splittings at the band edges", "method": {"name": "r²SCAN with spin–orbit coupling", "program": "dft", "known_error": "In our tests on 11 semiconductors with no atom heavier than tellurium, r²SCAN's split-off energies were typically 5% under the measured ones (in Carrier and Wei, arXiv:cond-mat/0403409), while its gaps are usually too narrow, and its spin splittings have had only one test against measurement (Sakano et al., arXiv:1205.3005)."}, "notes": ["The bands, and so the gap, were made self-consistent with spin–orbit coupling, with no atom moved.", "Coordinates of k are in the reciprocal axes of the conventional cell.", "The remaining notes are on the crystal's structure and ground state.", "The gap in r²SCAN+rVV10 is typically 20 to 30% too narrow, by our tests."], "values": {"r²SCAN_gap_without_the_coupling_eV": 2.56, "r²SCAN_gap_with_the_coupling_eV": 2.56, "valence_top_at": "near k = (0.33, 1, 0)", "conduction_bottom_at": "zone-boundary point k = (0, 1, 0)", "valence_spin_splitting_meV": 4, "valence_spin_splitting_coefficient_α_eV_Å": "under 0.05", "conduction_spin_splitting_meV": 0, "conduction_spin_splitting_coefficient_α_eV_Å": "under 0.05"}, "structure": {"cell": {"a": 9.571, "b": 10.552, "c": 7.639}, "sites": [["K", "2a", 0, 0, 0], ["K", "8f", 0.2682, 0.1937, 0.4712], ["As", "2b", 0.5, 0, 0.9452], ["S", "4c", 0.3147, 0, 0.1111], ["S", "4e", 0.5, 0.1644, 0.7738], ["Br", "4d", 0, 0.2285, 0.7247]], "relaxed_in": "r²SCAN+rVV10", "starting_structure": "a calculated one from the Alexandria database"}, "ground_state": {"method": "r²SCAN+rVV10", "program": "dft", "energy_above_hull_meV_per_atom": 62, "magnetic_order": "none"}, "notes_on_the_results": {"notes": ["Without the coupling, the valence edge at the zone-boundary point k = (0.5, 1, 0) has three levels within 268 meV. With it, the second pair of levels there lies 158 meV lower than the first, and the third 272 meV lower. The closest fit to one threefold level has a split-off energy of 36 meV. That doesn't count as a value, since unrelated levels can fit so small an energy by chance.", "Without the coupling, the conduction edge isn't a threefold level that lies clear of the other bands, so it gets no split-off energy.", "Spins at the valence edge: the band's two branches lie 3.7 meV apart. The edge lies 0.109 Å⁻¹ from the zone-boundary point k = (0.5, 1, 0), where time reversal makes them meet, and 1.5 meV higher than the band there. Near that point they have no splitting that is linear in k, or one with a coefficient under 0.05 eV Å. The fit gives about 0.020, which is too small to be resolved here.", "Spins at the conduction edge: the band's two branches lie within 1 meV of each other. Near the zone-boundary point k = (0, 1, 0) they have no splitting that is linear in k, or one with a coefficient under 0.05 eV Å. The fit gives about 0.009, which is too small to be resolved here."]}, "run_times": {"this_property": ["r²SCAN single point, 2 runs (12 atoms): 14 s (32 k-points) and 25 s (108 k-points) on 4 vCPUs (Intel Xeon).", "r²SCAN single point with band energies (12 atoms, 32 k-points, bands at 55 k-points): 21 s on 16 vCPUs (Intel Xeon).", "r²SCAN single point with band energies (12 atoms, 32 k-points, bands at 15 k-points): 20 s on 4 vCPUs (Intel Xeon).", "r²SCAN+SOC single point with band energies (12 atoms, 32 k-points, with a search for the band edges over many further k-points): 59 s on 16 vCPUs (Intel Xeon).", "Together these used 25 vCPU-minutes."]}}